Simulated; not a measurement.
{"material": "amorphous Sb₁₂Ge₁₁As₆Te₇₁", "nominal_atomic_percent": {"As": 6.0, "Ge": 11.0, "Sb": 12.0, "Te": 71.0}, "how_its_cells_were_made": "A learned potential (a NEP) cooled 6 melts of about 100 atoms (starting temperature 1200 K) at 0.7 K/ps, under 0.3 GPa, and another, PET-MAD, annealed them. VASP, in r²SCAN+rVV10 without spin, then relaxed each glass's atoms and volume at 0 K. The melts were cooled under a load, which was chosen to bring six trial glasses near their measured densities. So fast a quench leaves more disorder than a real glass has, and the composition may really crystallise or unmix.", "cell": "Number 2 of 6. One cell's values scatter about the glass's.", "atoms_in_the_cell": {"As": 6, "Ge": 11, "Sb": 12, "Te": 71}, "structure": {"method": "A learned potential's quench, last relaxed in r²SCAN+rVV10 by our DFT code.", "cubic_cell_side_angstrom": 15.028, "positions_angstrom": {"As": [[14.92, 11.58, 14.17], [6.57, 4.45, 7.11], [10.18, 5.22, 14.27], [0.5, 9.43, 7.62], [13.65, 1.79, 8.64], [5.5, 11.91, 7.05]], "Ge": [[5.41, 2.4, 4.73], [2.77, 5.41, 4.58], [9.42, 12.89, 14.2], [1.11, 8.24, 12.04], [7.55, 5.75, 11.43], [12.11, 2.83, 10.26], [7.82, 8.22, 14.06], [10.45, 2.48, 1.63], [12.39, 4.71, 6.78], [3.71, 6.62, 0.85], [5.56, 11.1, 0.27]], "Sb": [[0.71, 3.1, 12.6], [8.73, 13.74, 5.93], [1.76, 13.93, 4.41], [0.47, 10.47, 3.61], [12.88, 13.09, 13.18], [7.29, 8.38, 7.51], [12.63, 12.54, 6.46], [1.21, 5.18, 8.57], [7.28, 6.06, 3.52], [4.12, 9.26, 4.1], [14.75, 2.46, 1.89], [4.49, 8.46, 11.94]], "Te": [[13.61, 6.04, 8.97], [6.04, 6.17, 13.58], [4.7, 3.61, 10.75], [2.08, 1.12, 2.66], [0.59, 13.3, 8.3], [7.89, 3.08, 5.23], [9.32, 0.47, 3.08], [1.95, 7.28, 2.82], [6.58, 10.74, 4.95], [4.97, 9.7, 8.36], [9.48, 7.58, 11.91], [5.09, 13.73, 14.75], [11.79, 10.73, 2.56], [11.34, 14.19, 0.32], [13.61, 8.61, 12.49], [1.86, 4.42, 0.18], [12.92, 1.38, 3.93], [2.9, 11.28, 2.29], [7.66, 14.2, 12.55], [4.05, 2.71, 14.91], [13.94, 6.02, 4.92], [6.82, 0.56, 1.85], [13.34, 9.32, 6.15], [13.07, 4.68, 11.9], [2.01, 11.1, 6.2], [8.09, 11.76, 1.22], [4.71, 12.83, 10.56], [2.67, 8.71, 14.23], [6.53, 10.33, 12.8], [11.08, 1.13, 12.03], [4.46, 0.03, 8.94], [9.7, 7.51, 4.29], [14.21, 13.04, 3.53], [2.09, 5.88, 11.24], [10.99, 14.99, 6.99], [11.72, 11.68, 9.19], [9.99, 3.77, 9.05], [8.84, 3.39, 11.65], [1.14, 0.48, 6.64], [7.75, 12.4, 8.35], [0.56, 3.81, 4.75], [3.44, 1.65, 12.41], [2.05, 7.43, 6.82], [5.56, 6.63, 5.77], [6.53, 1.61, 9.99], [4.28, 3.08, 6.99], [3.05, 13.17, 12.94], [9.42, 14.61, 10.28], [8.69, 9.56, 9.99], [12.13, 3.2, 14.27], [11.47, 3.71, 3.8], [4.57, 4.12, 2.88], [10.79, 11.19, 12.8], [13.59, 14.53, 9.96], [10.05, 6.2, 6.75], [0.93, 2.27, 9.74], [5.98, 8.28, 2.09], [11.08, 9.08, 8.35], [1.19, 13.39, 0.48], [5.24, 14.89, 4.21], [14.5, 1.02, 14.25], [13.95, 6.58, 14.6], [7.89, 1.68, 14.17], [8.43, 4.16, 0.92], [11.58, 6.7, 1.03], [14.12, 11.1, 10.51], [2.27, 10.11, 10.7], [5.98, 6.55, 9.45], [14.03, 9.95, 1.0], [9.77, 9.31, 1.06], [10.26, 11.44, 5.27]]}}, "density": {"method": "The volume that VASP's r²SCAN+rVV10 gave after the learned potential's quench.", "known_error": "It was about 4% under the measured density in 32 chalcogenide glasses and films.", "g_per_cm3": 5.76}, "thermal_conductivity": {"method": "Calculated by the harmonic theory of Allen and Feldman, in r²SCAN+rVV10 without spin, by our plane-wave PAW DFT code. That relaxed the cell's atoms again at its volume, to 0.003 eV/Å, and found its force constants by perturbation theory, at 300 eV and Γ. They were interpolated to 4×4×4 wavevectors. The long-ranged forces of the Born charges are left out in this cell, where the filled and empty levels at that k-point, which may be a defect's, lie within 0.5 eV, and the levels there are smeared by 0.05 eV. A mode's diffusivity sums its couplings to the others by the heat flux, and we gave that sum's delta function a Gaussian's standard deviation of 0.27 meV, which is four spacings of the lower half of the modes. The modes have Bose–Einstein statistics, and the structure is frozen at every temperature. Anharmonicity, the long free paths of sound waves, any electrons' heat and a film's interfaces are left out.", "known_error": "It usually reads low, and it failed its check on changes. For about 35 chalcogenide glasses and films at room temperature, it gave a median of about 0.75 of the measured value, and 0.6 to 1.15 for eight in ten. Most bulk selenides read about 0.7, as did Ge₂Sb₂Te₅, the best-measured film, while one laboratory's films and two Te-rich glasses mostly read high. It followed the changes among bulk Ge–Ga–Se glasses, but among like tellurides it did worse than assuming none. Other temperatures are unchecked, and many such glasses soften or crystallise below 600 K.", "cautions": ["Some of these results are doubtful; see the notes after them."], "at_300_k_w_per_m_k": 0.157, "along_x_y_and_z_at_300_k_w_per_m_k": [0.142, 0.149, 0.18], "by_temperature_w_per_m_k": {"100 K": 0.149, "150 K": 0.154, "200 K": 0.156, "250 K": 0.156, "300 K": 0.157, "400 K": 0.157, "500 K": 0.158, "600 K": 0.158}, "notes_on_the_results": {"cautions": ["In this cell, some interpolated modes away from Γ are imaginary, and are left out.", "In this cell, halving or doubling the Gaussian changes the value at 300 K by 11%.", "In this cell, halving or doubling the Gaussian changes the value at 100 K by 12%."]}}, "run_times": ["r²SCAN+rVV10 relaxation, perturbation theory and Allen–Feldman sums in our DFT code (100 atoms): 3,009 s on 16 vCPUs (AMD EPYC)."]}